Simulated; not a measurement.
{"formula": "Cd4As2Br3", "space_group": "Pa-3", "property": "relaxed structure and ground state", "method": {"name": "PBEsol", "program": "dft", "in_general": "The crystal is relaxed with density functional theory in a plane-wave PAW code, using PBEsol, a GGA functional, with spin. DFT starts from a learned potential's guess (PET-MAD or PET-OMat) where that lies near the starting structure, and from the starting structure too where the guess goes far. A few collinear magnetic orders are tried wherever a moment survives, and the relaxation keeps the starting symmetry unless such an order lowers it. All this is at 0 K, for perfectly ordered crystals, without zero-point energy, spin–orbit coupling, a Hubbard U or long-range dispersion forces."}, "structure": {"cell": {"a": 12.619}, "sites": [["Cd", "8c", 0.2213, 0.2213, 0.2213], ["Cd", "24d", 0.015, 0.7478, 0.472], ["As", "8c", 0.1043, 0.1043, 0.1043], ["As", "8c", 0.4451, 0.4451, 0.4451], ["Br", "24d", 0.0685, 0.7344, 0.6863]], "relaxed_in": "PBEsol", "starting_structure": "a measured one from the Crystallography Open Database", "before_relaxation": {"space_group": "Pa-3", "cell": {"a": 12.625}, "sites": [["Cd", "8c", 0.2197, 0.2197, 0.2197], ["Cd", "24d", 0.0124, 0.7491, 0.4737], ["As", "8c", 0.1024, 0.1024, 0.1024], ["As", "8c", 0.4452, 0.4452, 0.4452], ["Br", "24d", 0.0683, 0.738, 0.6875]]}}, "values": {"volume_Å3_per_atom": 27.91, "density_g_per_cm3": 5.55, "formation_energy_eV_per_atom": -0.457, "band_gap_eV": 1.03, "least_direct_gap_eV": 1.03, "magnetic_order": "none"}, "measured": ["Measured at 150 K: a = 12.625 Å (Kars et al., Acta Crystallographica E, 2014; COD 2239407). The relaxed volume is 0.1% smaller. In the measured cell, the relaxed fractional coordinates put every atom within 0.05 Å of its measured place."], "notes_on_the_results": {"notes": ["Relaxed Cd₄As₂Br₃: space group Pa-3, 72 atoms in the primitive cell, 27.91 Å³ per atom, 5.55 g/cm³", "Neighbours: Cd1 has 1 As at 2.56 Å and 3 Br at 2.75 Å [CdAsBr₃, with angles of 90 and 126°]. Cd2 has 2 As at 2.54 and 2.56 Å and 2 Br at 2.79 and 2.92 Å [CdAs₂Br₂, with angles of 86 to 139°]. As1 has 4 Cd (3 at 2.54 and 1 at 2.56 Å). As2 has 1 As at 2.40 Å and 3 Cd at 2.56 Å. Br has 3 Cd (1 at 2.75, 1 at 2.79 and 1 at 2.92 Å). The shortest Cd–Cd distance is 3.87 Å.", "Formation energy: −0.457 eV per atom, from hcp Cd (space group P6_3/mmc), grey As (space group R-3m) and solid Br₂ (space group Cmce).", "Magnetism: no moments survive from a start with parallel spins.", "Band gap (PBEsol): 1.03 eV, direct, at Γ."]}, "run_times": {"this_calculation": ["The learned potential PET-MAD, first guess at the structure, which DFT may not use (72 atoms): 17 s on 4 vCPUs (AMD EPYC).", "PBEsol single point (72 atoms, 4 k-points, spin-polarised): 87 s on 4 vCPUs (Intel Xeon).", "PBEsol single point (72 atoms, 3×3×3 k-mesh): 23 s on 16 vCPUs (Intel Xeon).", "PBEsol relaxation (72 atoms, 3×3×3 k-mesh, 5 steps): 56 s on 16 vCPUs (Intel Xeon).", "PBEsol single point with band energies, 2 runs (72 atoms, 2×2×2 k-mesh): 25 s (bands at 2 k-points) and 33 s (bands at 6 k-points) on 16 vCPUs (AMD EPYC).", "Together these used 43 vCPU-minutes."]}}